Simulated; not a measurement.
{"formula": "HoCuS2", "space_group": "Pnma", "property": "point defect", "of": {"defect": "interstitial Ho"}, "method": {"name": "r²SCAN supercell at one k-point, searched from several starting structures in PBEsol, corrected for its size, and set against HSE06's band edges, with the 4f electrons of Ho held in the core, as many as Ho³⁺ has", "program": "VASP 6.6.1, with our DFT code for the band edges and the permittivity, and pydefect 0.10.1 for the correction", "known_error": "This sort of defect wasn't checked systematically, but donors' levels deeper than 0.1 eV were 0.4 eV from measured ones on average, and anion vacancies' 0.6 eV; any level at which the 4f shell of Ho gains or loses an electron is missing, and so is any charge that needs one; formation energies were 0.5 eV off for Schottky and Frenkel pairs, nearly all in halides, and a like calculation of neutral oxygen vacancies was 0.8 eV off."}, "notes": ["Charges from +3 to −3 were calculated, in a supercell of 64 atoms whose images lie 10.0 Å apart. There, at one mean-value k-point, away from Γ, VASP relaxed 21 defect structures with PBEsol, and then, with r²SCAN, the best at each charge that the defect held. A relaxation stops, often at its first step in the second functional, once it is predicted to gain under 4 meV more in the first or 8 meV in the second, and that gain is counted. One that runs out of steps may have up to 50 meV left. The size correction (after Kumagai and Oba) uses a static permittivity of 13.4 to 16.3 by axis.", "Aligned by the mean electrostatic potential, HSE06's valence-band top lies 0.63 eV below r²SCAN's, and its conduction-band bottom 0.09 eV above r²SCAN's, whose gap is 1.90 eV with the supercell's settings. The 4f electrons of Ho are held in the core, so any band edge, level or trapping that they would bring is left out. Unless it is said below, a deep level stays put while those edges move, so its depth changes by that edge's shift.", "The remaining notes are on the crystal's structure and ground state.", "Ho is calculated as trivalent, with its 4f electrons held in the core, so their moment and levels are left out. Its PAW file is pslibrary's, regenerated with an added f projector that was set by agreement with VASP.", "r²SCAN puts Cu's and Ag's filled d levels too high, so such a compound's gap is typically 0.6 to 1.1 eV too narrow, and can close."], "caution": "Some of these results are doubtful; see the notes after them.", "structure": {"cell": {"a": 13.345, "b": 3.925, "c": 6.225}, "sites": [["Ho", "4c", 0.1342, 0.25, 0.0009], ["Cu", "4c", 0.4562, 0.25, 0.1225], ["S", "4c", 0.2965, 0.25, 0.258], ["S", "4c", 0.4606, 0.25, 0.7452]], "relaxed_in": "r²SCAN", "starting_structure": "a measured one from the Crystallography Open Database"}, "values": {"host_band_gap_eV": 2.63, "stable_charges": [3, 2, 1, 0], "transition_levels": [{"charges": "+3/+2", "above_valence_band_eV": 1.66, "below_conduction_band_eV": 0.97}, {"charges": "+2/+1", "above_valence_band_eV": 2.15, "below_conduction_band_eV": 0.47}, {"charges": "+1/0", "above_valence_band_eV": 2.37, "below_conduction_band_eV": 0.26, "kind": "probably a shallow donor"}], "formation_energy_with_fermi_level_at_valence_band_top_eV": {"+3": -0.52, "+2": 1.14, "+1": 3.29, "0": 5.66}, "formation_energy_with_fermi_level_in_mid_gap_eV": 3.42, "growth_for_these_energies": {"favours_the_defect": "most", "chemical_potentials_from_elements_at_0_K_eV": {"Ho": -4.79}, "in_equilibrium_with": ["elemental Cu", "solid Ho₂S₃ (structure by analogy)"]}, "opposite_growth": {"chemical_potentials_from_elements_at_0_K_eV": {"Ho": -5.56}, "in_equilibrium_with": ["solid Ho₂S₃ (structure by analogy)", "solid CuS from the Materials Project"], "adds_to_formation_energy_eV": 0.77}, "unpaired_electrons_outside_4f_shells": {"+3": 0, "+2": 1, "+1": null, "0": 1}, "capture_of_a_carrier": {"charge_before": 2, "captures": "hole", "zero_phonon_line_eV": 1.66, "relaxation_energy_eV": 0.37, "mean_phonon_energy_meV": 23, "huang_rhys_factor": 16.5, "classical_barrier_to_nonradiative_capture_eV": 1.11, "emission_peak_if_radiative_eV": 1.28, "emission_width_at_300_K_eV": 0.34}}, "ground_state": {"method": "r²SCAN", "program": "our DFT code", "energy_above_hull_meV_per_atom": 0, "magnetic_order_without_4f_moments": "none"}, "notes_on_the_results": {"notes": ["At a charge of 0 the electron has a wide orbital made of the band's own states, so that electron's energy is counted from the conduction-band bottom, and moves with it from r²SCAN to HSE06.", "At a charge of +3, it has 6 S at 2.62 to 2.88 Å and 3 Cu at 2.96 to 3.02 Å, and 2 Cu atoms have moved 1.0 to 1.2 Å off their sites. At a charge of +2, with one unpaired electron and 56% of the atoms' spin on two Ho, it has 6 S at 2.64 to 2.90 Å and 3 Cu at 2.91 to 3.03 Å, and 2 Cu atoms have moved 0.9 to 1.2 Å off their sites. At a charge of +1, it has 6 S at 2.63 to 2.87 Å and 3 Cu at 2.81 to 2.92 Å. At a charge of 0, with one unpaired electron and 46% of the atoms' spin on four Ho, it has 6 S at 2.69 to 2.80 Å, 3 Cu at 2.86 to 2.96 Å and 2 Ho at 3.20 to 3.26 Å, and 2 Cu atoms have moved 1.0 Å off their sites.", "From its element at 0 K, whatever else that would form, it costs 4.79 eV less.", "At a charge of +2 the defect can capture a hole from the valence-band top, which frees 1.66 eV. The atoms then move, by 3.3 amu^½ Å in mass-weighted distance, and give 0.37 eV to phonons, so the emission peaks at 1.28 eV. Of that relaxation, 0.14 eV is the correction for the cell's size, mostly for the ions' polarisation beyond it. The motion and its forces are only those within the cell. By the forces that set off that motion, the phonons' mean energy is 23 meV, and so the Huang–Rhys factor is 16. That makes the band 0.22 eV wide at half its height in the cold, and 0.34 eV at 300 K. The two states' parabolas cross 1.1 eV up, which is the classical barrier to capture without light. Any error in HSE06's gap passes into these energies. Stiff modes rule the phonons' mean energy, so the Huang–Rhys factor is a lower bound. This isn't the light of a transition within Ho's own d or f shells, which wasn't calculated. In our tests in GaN, this method's emission peaks were 0.15 to 0.9 eV too low.", "The spin isn't settled, since with two unpaired electrons the charge of +1 lies only about 0.06 eV higher than with none.", "With the Fermi level at the valence-band top, the formation energy is 8.45 eV at a charge of −1, 11.52 eV at −2 and 14.68 eV at −3. By these runs those charges are never stable, and in a larger cell the defect may not keep them.", "With the Fermi level less than 0.17 eV above the valence-band top its energy is below zero, so it would form until it had pushed the Fermi level back.", "The level (+1/0) is probably shallow, since nearly all of its depth is the correction for the cell's size. The charge +1 is stable by only 0.11 eV, which is within this method's error, so it may not be stable at all. Each charge's spin was chosen at a k-point that splits degenerate levels, and in PBEsol unless another came close there, so a higher one may be the true one. Only its likeliest places were calculated, so a lower one may have been missed. Only the nearest neighbours are listed, so longer bonds may be left out. HSE06 often makes so wide a gap too narrow, by a few tenths of an eV or, in the widest, by over 2 eV, so levels may lie further from one edge or both than is given, and one just inside the true gap may be missed. The edges' error also passes into the formation energies of charged states, and of those with a shallow or localised carrier."]}, "run_times": {"this_property": ["Our DFT code, r²SCAN single point (16 atoms, 30 k-points): 13 s on 4 vCPUs (AMD EPYC).", "Our DFT code, HSE06 single point with band energies (16 atoms, 30 k-points, bands at 4 k-points): 3.0 min on 16 vCPUs (AMD EPYC).", "Our DFT code, r²SCAN single point with band energies (16 atoms, 64 k-points, bands at 4 k-points): 20 s on 4 vCPUs (AMD EPYC).", "Our DFT code, r²SCAN DFPT Γ-point phonons, permittivity and Born charges with their ground state (16 atoms, 48 k-points, 384-point k-mesh for the field's response in a reduced basis): 8.2 min on 16 vCPUs (AMD EPYC).", "pydefect, finite-size charge corrections, 29 runs: 2 to 3 s each on 4 vCPUs, summing to 60 s.", "Its runs, timed or not, include those on the perfect crystal, and any on an element, but not those behind its hull of competing phases."]}}